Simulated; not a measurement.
{"material": "amorphous As₄₂Te₅₈", "nominal_atomic_percent": {"As": 42.0, "Te": 58.0}, "how_its_cells_were_made": "A learned potential (a NEP) cooled 6 melts of about 100 atoms (starting temperature 1200 K) at 0.7 K/ps, under 0.3 GPa, and another, PET-MAD, annealed them. VASP, in r²SCAN+rVV10 without spin, then relaxed each glass's atoms and volume at 0 K. The melts were cooled under a load, which was chosen to bring six trial glasses near their measured densities. So fast a quench leaves more disorder than a real glass has, and the composition may really crystallise or unmix.", "cell": "Number 3 of 6. One cell's values scatter about the glass's.", "atoms_in_the_cell": {"As": 42, "Te": 58}, "structure": {"method": "A learned potential's quench, last relaxed in r²SCAN+rVV10 by our DFT code.", "cubic_cell_side_angstrom": 14.763, "positions_angstrom": {"As": [[3.62, 12.72, 3.9], [11.34, 10.33, 0.38], [14.0, 10.11, 3.0], [6.17, 9.15, 9.94], [12.91, 8.64, 1.29], [8.24, 13.99, 6.54], [12.53, 4.17, 0.73], [13.38, 2.04, 4.54], [4.5, 3.71, 2.32], [5.24, 14.33, 2.85], [10.67, 5.14, 11.63], [4.12, 7.01, 4.32], [12.33, 11.97, 3.19], [5.14, 8.03, 12.87], [7.15, 2.66, 5.12], [8.69, 14.43, 8.92], [5.64, 3.76, 10.96], [9.27, 1.21, 5.41], [3.54, 5.19, 11.07], [13.39, 12.6, 5.37], [4.25, 10.7, 10.27], [9.38, 9.85, 1.84], [0.73, 0.54, 11.3], [8.29, 1.93, 11.81], [10.6, 8.12, 8.97], [0.85, 7.44, 4.8], [11.56, 6.49, 13.66], [1.83, 3.82, 4.56], [6.2, 13.73, 12.07], [13.58, 10.32, 8.34], [3.38, 7.23, 1.95], [10.47, 0.69, 11.68], [7.21, 0.61, 13.66], [7.31, 12.89, 3.37], [4.2, 4.57, 4.65], [3.09, 0.28, 14.25], [6.61, 6.25, 1.42], [11.27, 3.24, 3.94], [12.63, 5.11, 3.08], [1.06, 0.85, 8.85], [13.36, 0.85, 2.35], [9.14, 3.85, 13.16]], "Te": [[4.5, 13.12, 0.58], [2.71, 1.68, 5.88], [4.97, 10.5, 3.59], [0.42, 12.36, 8.64], [13.24, 0.03, 14.11], [10.77, 2.34, 1.44], [5.54, 8.89, 7.37], [6.23, 0.1, 9.68], [14.67, 12.45, 0.49], [3.08, 2.45, 8.57], [3.88, 10.38, 12.89], [9.35, 14.6, 3.18], [12.18, 2.43, 12.57], [11.55, 4.88, 6.7], [13.18, 8.48, 4.96], [12.36, 10.05, 10.72], [8.17, 11.97, 12.15], [2.92, 9.8, 1.83], [3.91, 12.82, 6.53], [8.96, 6.94, 10.7], [14.35, 11.22, 12.38], [9.12, 5.54, 1.28], [10.3, 10.66, 4.18], [1.82, 10.88, 6.41], [13.76, 2.42, 8.71], [14.65, 4.55, 10.4], [2.36, 8.91, 10.25], [10.68, 13.7, 13.78], [3.35, 6.19, 13.51], [10.75, 6.98, 3.08], [2.85, 13.85, 11.81], [0.14, 8.9, 14.24], [8.06, 10.98, 9.5], [0.97, 6.27, 2.41], [12.71, 6.6, 8.56], [7.97, 9.83, 6.47], [9.58, 7.45, 6.58], [10.32, 8.82, 13.19], [6.86, 5.13, 12.89], [12.34, 0.16, 6.11], [14.09, 6.63, 12.76], [0.53, 13.88, 2.95], [8.77, 4.34, 7.89], [6.73, 7.12, 3.89], [10.07, 1.96, 8.87], [7.99, 12.03, 1.01], [5.94, 0.48, 6.12], [2.24, 8.32, 7.53], [5.01, 2.08, 13.87], [13.54, 13.57, 10.73], [1.9, 3.33, 11.95], [6.85, 2.53, 2.54], [5.97, 4.74, 8.56], [0.01, 2.74, 1.09], [6.39, 8.63, 0.31], [11.62, 11.67, 7.2], [2.86, 1.6, 2.54], [0.81, 5.38, 6.46]]}}, "density": {"method": "The volume that VASP's r²SCAN+rVV10 gave after the learned potential's quench.", "known_error": "It was about 4% under the measured density in 32 chalcogenide glasses and films.", "g_per_cm3": 5.44}, "thermal_conductivity": {"method": "Calculated by the harmonic theory of Allen and Feldman, in r²SCAN+rVV10 without spin, by our plane-wave PAW DFT code. That relaxed the cell's atoms again at its volume, to 0.003 eV/Å, and found its force constants by perturbation theory, at 300 eV and Γ. They were interpolated to 4×4×4 wavevectors. The long-ranged forces of the Born charges are left out in this cell, where the filled and empty levels at that k-point, which may be a defect's, lie within 0.5 eV, and the levels there are smeared by 0.05 eV. A mode's diffusivity sums its couplings to the others by the heat flux, and we gave that sum's delta function a Gaussian's standard deviation of 0.3 meV, which is four spacings of the lower half of the modes. The modes have Bose–Einstein statistics, and the structure is frozen at every temperature. Anharmonicity, the long free paths of sound waves, any electrons' heat and a film's interfaces are left out.", "known_error": "It usually reads low, and it failed its check on changes. For about 35 chalcogenide glasses and films at room temperature, it gave a median of about 0.75 of the measured value, and 0.6 to 1.15 for eight in ten. Most bulk selenides read about 0.7, as did Ge₂Sb₂Te₅, the best-measured film, while one laboratory's films and two Te-rich glasses mostly read high. It followed the changes among bulk Ge–Ga–Se glasses, but among like tellurides it did worse than assuming none. Other temperatures are unchecked, and many such glasses soften or crystallise below 600 K.", "at_300_k_w_per_m_k": 0.137, "along_x_y_and_z_at_300_k_w_per_m_k": [0.127, 0.148, 0.135], "by_temperature_w_per_m_k": {"100 K": 0.128, "150 K": 0.133, "200 K": 0.135, "250 K": 0.136, "300 K": 0.137, "400 K": 0.137, "500 K": 0.137, "600 K": 0.138}}, "run_times": ["r²SCAN+rVV10 relaxation, perturbation theory and Allen–Feldman sums in our DFT code (100 atoms): 3,095 s on 16 vCPUs (AMD EPYC)."]}